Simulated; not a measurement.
{"formula": "NaLi2PO4", "space_group": "Pnma", "property": "lattice thermal conductivity", "of": {"temperature_K": 300}, "method": {"name": "the phonons' Boltzmann equation with three-phonon, four-phonon and isotope scattering, and wave-like tunnelling between branches, on forces from r²SCAN", "program": "The DFT code, phono3py 4.13 and FourPhonon 1.3, with our own scripts for the force constants", "known_error": "In our test of r²SCAN near 300 K on 44 crystals that are bonded in three dimensions, it lay typically 13% above single crystals' measured values and 50% above polycrystals', and one in ten was off by a factor of 2."}, "notes": ["The conductivity is a mean over directions, for the perfect lattice as it is at 0 K, whether or not that survives to this temperature.", "The force constants were fitted to the forces in 46 randomly displaced supercells, with Born charges found by perturbation theory with r²SCAN.", "The strongest bonds set the cubic forces' share, which says little of a loosely held atom.", "The carriers' medians are weighted by the heat that each mode carries, and that of the free path needn't be the product of the other two. These medians follow whichever modes still carry the heat, so more scattering can raise them.", "The carriers' speed along a direction is only its part that way, and the figures that name no direction are of the mean.", "Branches are counted from the lowest at each wavevector.", "The phonons' mesh has 225 wavevectors, and a listed mode's share of the heat is that of all its equivalent wavevectors together. The modes nearest Γ also stand for the longer waves that the mesh misses, so their shares, and those of the lowest frequencies, depend on the mesh. The four-phonon rates are sampled at random, so the lifetime and share of a mode that is scattered mostly that way can be far off.", "Tunnelling between branches is in the conductivity, and is left out of the shares of the heat and of the medians.", "An element's sites are numbered in the order in which the structure lists them.", "Wavevectors q are in the reciprocal axes of the conventional cell.", "The remaining notes are on the crystal's structure and ground state.", "The gap in r²SCAN is typically 20 to 30% too narrow, by our tests."], "structure": {"cell": {"a": 9.944, "b": 6.867, "c": 4.899}, "sites": [["Na", "4c", 0.1122, 0.25, 0.2389], ["Li", "8d", 0.1558, 0.0004, 0.7092], ["P", "4c", 0.4027, 0.25, 0.7023], ["O", "4c", 0.0562, 0.25, 0.7428], ["O", "4c", 0.3804, 0.25, 0.3888], ["O", "8d", 0.1618, 0.5657, 0.3251]], "relaxed_in": "r²SCAN", "starting_structure": "a measured one from the Crystallography Open Database"}, "values": {"conductivity_W_per_m_K": 4.7, "conductivity_by_axis_W_per_m_K": {"a": 3.3, "b": 6.6, "c": 4.1}, "isotopically_pure_conductivity_W_per_m_K": 4.7, "conductivity_in_100_nm_grains_W_per_m_K": 3.6, "conductivity_by_axis_within_one_100_nm_grain_W_per_m_K": {"a": 2.4, "b": 5.2, "c": 3.1}, "frequency_below_which_heat_is_carried_in_100_nm_grains_cm-1": {"50%": 94, "90%": 268}, "percent_of_heat_by_the_lowest_three_branches_in_100_nm_grains": 47, "lattice_thermal_diffusivity_mm2_per_s": 1.7, "isochoric_heat_capacity_MJ_per_m3_K": 2.68, "heat_carriers": {"median_free_path_nm": 21, "median_speed_km_per_s": 3.9, "median_lifetime_ps": 5.9, "percent_of_heat_capacity_that_carries_half_the_heat": 0.66}, "heat_carriers_along_the_best_direction": {"median_speed_km_per_s": 3.4, "median_lifetime_ps": 3.9, "percent_of_heat_capacity_that_carries_half_the_heat": 0.5}, "heat_carriers_along_the_worst_direction": {"median_speed_km_per_s": 2.9, "median_lifetime_ps": 7.8, "percent_of_heat_capacity_that_carries_half_the_heat": 0.16}, "frequency_below_which_heat_is_carried_cm-1": {"50%": 74, "90%": 243}, "percent_of_heat_by_frequency_cm-1": {"0 to 50": 31, "50 to 100": 34, "100 to 150": 14, "150 to 200": 6, "200 to 250": 6, "250 to 300": 6, "over 300": 4}, "percent_of_heat_by_branch": {"1": 17, "2": 29, "3": 13, "4": 2, "5": 3, "6": 4, "7 to 96": 31}, "modes_that_carry_the_most_heat": [{"branch": 2, "at": "q = (1/5, 0, 1/9)", "equivalent_wavevectors": 4, "frequency_cm-1": 47, "speed_km_per_s": 4.5, "lifetime_ps": 24, "percent_of_heat": 3.9}, {"branch": 2, "at": "q = (0, 0, 1/9)", "equivalent_wavevectors": 2, "frequency_cm-1": 35, "speed_km_per_s": 4.6, "lifetime_ps": 38, "percent_of_heat": 3.7}, {"branch": 2, "at": "q = (0, 1/5, 0)", "equivalent_wavevectors": 2, "frequency_cm-1": 46, "speed_km_per_s": 4.7, "lifetime_ps": 25, "percent_of_heat": 3.5}, {"branch": 2, "at": "q = (1/5, 1/5, 0)", "equivalent_wavevectors": 4, "frequency_cm-1": 49, "speed_km_per_s": 4.3, "lifetime_ps": 19, "percent_of_heat": 3.3}, {"branch": 1, "at": "q = (0, 1/5, 0)", "equivalent_wavevectors": 2, "frequency_cm-1": 45, "speed_km_per_s": 4.6, "lifetime_ps": 24, "percent_of_heat": 3.3}, {"branch": 2, "at": "q = (1/5, 0, 0)", "equivalent_wavevectors": 2, "frequency_cm-1": 32, "speed_km_per_s": 4.7, "lifetime_ps": 37, "percent_of_heat": 3.2}, {"branch": 2, "at": "q = (0, 1/5, 1/9)", "equivalent_wavevectors": 4, "frequency_cm-1": 50, "speed_km_per_s": 4.3, "lifetime_ps": 16, "percent_of_heat": 2.8}, {"branch": 3, "at": "q = (0, 1/5, 0)", "equivalent_wavevectors": 2, "frequency_cm-1": 74, "speed_km_per_s": 7.2, "lifetime_ps": 7.1, "percent_of_heat": 2.4}], "heat_capacity_weighted_anharmonic_linewidth_percent_of_frequency": 2.5, "cubic_forces_at_classical_thermal_displacements_percent_of_harmonic": 15, "four_phonon_percent_of_heat_carrying_phonons_scattering": 17, "tunnelling_percent_of_conductivity": 13}, "ground_state": {"method": "r²SCAN", "program": "dft", "energy_above_hull_meV_per_atom": 0, "magnetic_order": "none"}, "notes_on_the_results": {"notes": ["The conductivity would be 25% higher without four-phonon scattering, and 1% lower in the relaxation-time approximation.", "Our own correction for the longest sound waves, which phono3py's mesh samples poorly, gives 15% of the conductivity.", "The grains' walls are taken to scatter every phonon. The conductivity in grains includes 0.62 W/(m K) of tunnelling, which was calculated again with the walls' scattering added to the modes' widths. The values by axis within one grain include tunnelling.", "Tunnelling isn't calculated again for the mean values without four-phonon scattering and with one isotope of each element, but is held at 0.62 W/(m K).", "By the fitted force constants, the lowest optical mode at Γ is 76 cm⁻¹, moving the atoms mostly along c, with 44% of its kinetic energy on Na, 34% on O (14% on O1 and 13% on O3) and 16% on P; and the lowest mode of the waves that double the cell, at q = (1/2, 0, 0), is 48 cm⁻¹, moving the atoms mostly along c, with 45% of its kinetic energy on O (21% on O3 and 12% on O1), 24% on Na and 21% on P. A mode can be low because its atoms are heavy, so these shares needn't show which atom is held most loosely.", "A separate calculation of its harmonic spectrum, by frozen waves, found no imaginary mode at its own wavevectors."]}, "run_times": {"this_property": ["Drawing of randomly displaced supercells: 3 s on 4 vCPUs (AMD EPYC).", "r²SCAN single point, 50 runs: from 7 s (160 atoms, 1 k-point) to 27 s (160 atoms, 6 k-points) on 16 vCPUs (AMD EPYC), summing to 10 min.", "r²SCAN DFPT permittivity and Born charges with their ground state (32 atoms, 36 k-points, further k-points of its own for the field's response): 17 s on 16 vCPUs (AMD EPYC).", "phono3py and FourPhonon, phonon Boltzmann transport with three-phonon scattering and randomly sampled four-phonon processes, after a fit of force constants to given forces (32 atoms, 225 three-phonon q-points): 5.0 min on 16 vCPUs (Intel Xeon).", "Together these used 4.1 vCPU-hours."]}}